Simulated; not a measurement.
{"formula": "Al11O15N", "space_group": "P1", "property": "surface energy and band edges", "of": {"face": "(1 -1 0)", "terminations": ["half a plane of Al, with Al3O7N at 0.95 Å beneath it as cut", "half a plane of Al, with Al4O8 at 1.06 Å beneath it as cut"]}, "method": {"name": "r²SCAN on a slab, with HSE06 for the band edges that are marked so", "program": "dft", "known_error": "We haven't tested such a face's values against measurement."}, "notes": ["The surface stress is rough: in our test on one face of a metal, it went from 0.8 to 1.9 N/m with the mesh and the thickness.", "The cut leaves half of one plane on each side, and a face that ends in a whole plane can have very different values.", "The cut breaks 17.6 Al–O (1.75 to 1.99 Å) bonds per nm², for the two new faces together.", "The slab's two sides differ, so its energy and stress are their means, and any pair of numbers is in the order of the terminations.", "The slab is bare and stoichiometric. A learned potential (PET-OMat) chose its cut and starting positions, from which r²SCAN relaxed it, with its middle held. A reconstruction may have been missed.", "The remaining notes are on the crystal's structure and ground state.", "The gap in r²SCAN is typically 20 to 30% too narrow, by our tests."], "caution": "Some of these results are doubtful; see the notes after them.", "values": {"mean_surface_energy_J_per_m2": 1.83, "ionisation_energy_eV": null, "electron_affinity_eV": null, "mean_tensile_surface_stress_averaged_over_directions_N_per_m": 0.9, "outer_atoms_move_out_from_slab_middle_A": [{"Al": -1.05}, {"Al": -1.24}]}, "structure": {"cell": {"a": 5.58, "b": 5.642, "c": 7.872, "alpha": 89.85, "beta": 88.84, "gamma": 89.77}, "sites": [["Al", "1a", 0, 0, 0], ["Al", "1a", 0.0009, 0.4875, 0.0002], ["Al", "1a", 0.0145, 0.2455, 0.6168], ["Al", "1a", 0.0311, 0.7396, 0.3555], ["Al", "1a", 0.2668, 0.2421, 0.2382], ["Al", "1a", 0.2721, 0.7498, 0.7372], ["Al", "1a", 0.5007, 0.745, 0.1191], ["Al", "1a", 0.5196, 0.236, 0.8568], ["Al", "1a", 0.5343, 0.002, 0.4844], ["Al", "1a", 0.5328, 0.4884, 0.4743], ["Al", "1a", 0.7596, 0.7499, 0.738], ["O", "1a", 0.0163, 0.9745, 0.7453], ["O", "1a", 0.0171, 0.5157, 0.7461], ["O", "1a", 0.035, 0.4869, 0.2278], ["O", "1a", 0.0365, 0.9951, 0.2283], ["O", "1a", 0.242, 0.7405, 0.978], ["O", "1a", 0.2484, 0.2436, 0.9927], ["O", "1a", 0.2812, 0.2465, 0.4818], ["O", "1a", 0.283, 0.7342, 0.4968], ["O", "1a", 0.497, 0.4889, 0.245], ["O", "1a", 0.4975, 0.9958, 0.2508], ["O", "1a", 0.5161, 0.5079, 0.7297], ["O", "1a", 0.7531, 0.2488, 0.4987], ["O", "1a", 0.7619, 0.7383, 0.4896], ["O", "1a", 0.7754, 0.7425, 0.9853], ["O", "1a", 0.7877, 0.2458, 0.972], ["N", "1a", 0.5149, 0.9737, 0.727]], "relaxed_in": "r²SCAN", "starting_structure": "a calculated one from the Materials Project", "slab": {"atoms": 135, "thickness_A": 19.8, "surface_cell": {"a": 7.87, "b": 7.95, "gamma": 90.9}}}, "ground_state": {"method": "r²SCAN", "program": "dft", "energy_above_hull_meV_per_atom": 53, "magnetic_order": "none"}, "notes_on_the_results": {"notes": ["Once relaxed, the slab seems to have an electric field inside, which tilts its levels from one face to the other. So its levels are unreliable, and aren't given as values.", "Relaxing forms new Al–O bonds of 1.77 Å in place of severed ones.", "It moves Al atoms by up to 1.8 Å, so the values are of a face that has rearranged, and may no longer end as it was cut.", "The slab has no gap, because its faces have states of their own or charge passes between them. Moments or a larger reconstruction could open a gap and lower the energy.", "The surface stress isn't converged with thickness: a thinner slab gives 1.2 N/m."]}, "run_times": {"this_property": ["The learned potential PET-OMat, first guess at the structure, which DFT may not use (27 atoms): 16 s on 4 vCPUs (AMD EPYC).", "The learned potential PET-OMat, screening and relaxations of candidate slabs, 6 runs (at most 128 atoms): from 1.8 min (1 face) to 9.5 min (16 faces) on 16 vCPUs (AMD EPYC), summing to 22 min.", "r²SCAN single point, 28 runs: from 10 s (27 atoms, 4×4×4 k-mesh) to 5.4 min (135 atoms, 60 k-points, cell with vacuum) on 16 vCPUs, summing to 44 min.", "r²SCAN single point (27 atoms, 900 k-points): 1.8 min on 16 vCPUs (AMD EPYC).", "r²SCAN single point (81 atoms, 16 k-points, cell with vacuum): 4 s on one H100 GPU.", "r²SCAN single point (27 atoms, 144 k-points): 31 s on 4 vCPUs (AMD EPYC 9R45).", "r²SCAN relaxation in a fixed cell, 4 runs (cell with vacuum): from 29 s (81 atoms, 6 k-points, 6 steps) to 2.7 min (135 atoms, 25 k-points, 3 steps) on 16 vCPUs (AMD EPYC), summing to 5.7 min.", "r²SCAN single point with band energies (135 atoms, 12 k-points, bands at 22 k-points, cell with vacuum): 2.0 min on 16 vCPUs (AMD EPYC).", "r²SCAN single point with band energies, 2 runs (27 atoms, bands at 1 k-point): 14 s (24 k-points) and 22 s (36 k-points) on 4 vCPUs (AMD EPYC).", "HSE06 single point with band energies (27 atoms, 24 k-points, bands at 1 k-point): 14 s on 16 vCPUs (AMD EPYC).", "HSE06 single point, 2 runs (81 atoms, cell with vacuum): 79 s (6 k-points) and 1.9 min (9 k-points) on 16 vCPUs (AMD EPYC).", "r²SCAN relaxation in a fixed cell (81 atoms, 9 k-points, cell with vacuum, 12 steps): 7 s on one H100 GPU.", "Together these used 21 vCPU-hours and 11 s of an H100.", "These runs were for 6 cuts of its faces together."]}}